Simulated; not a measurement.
{"formula": "CuPN2", "space_group": "I-42d", "property": "phonon-limited carrier mobility", "of": {"carriers": "holes"}, "method": {"name": "Iterated Boltzmann equation with all phonons and electron–phonon matrix elements in PBEsol at the structure given, dipoles and quadrupoles included, on bands that our own script fitted to HSE06's, with spin–orbit coupling in the bands but not in the permittivities", "program": "ABINIT 10.8.3, and our DFT code for HSE06's bands", "known_error": "It leaves out defects, dopants, polarons and two-phonon scattering, and our tests, in which ten mobilities came out 0.7 to 3.2 times those measured, had no carriers as heavy as these."}, "notes": ["The conductivity mass is the harmonic mean over three axes.", "Values without an axis are means over directions.", "The remaining notes are on the crystal's structure and ground state.", "The gap in r²SCAN is typically 20 to 30% too narrow, by our tests."], "caution": "Some of these results are doubtful; see the notes after them.", "values": {"drift_mobility_300K_cm2_per_V_s": 13, "drift_mobility_by_axis_300K_cm2_per_V_s": {"a": 14, "c": 10}, "weighted_mobility_300K_cm2_per_V_s": 200, "diffusion_coefficient_300K_cm2_per_s": 0.34, "momentum_relaxation_time_300K_fs": 21, "acoustic_branches_share_of_resistance_to_nearest_5_percent": null, "conductivity_mass_300K_in_electron_masses": 2.8, "conductivity_mass_by_axis_300K_in_electron_masses": {"a": 2.5, "c": 3.9}, "density_of_states_mass_of_all_valleys_300K_in_electron_masses": 6.3, "effective_density_of_states_300K_1e19_per_cm3": 39, "modelled_seebeck_coefficient_at_1e18_per_cm3_300K_microvolt_per_K": 690, "modelled_highest_power_factor_300K_microwatt_per_cm_K2": 26, "electronic_permittivity": 5.7, "static_permittivity": 10.1, "highest_phonon_energy_meV": 140}, "structure": {"cell": {"a": 4.461, "c": 7.692}, "sites": [["Cu", "4a", 0, 0, 0], ["P", "4b", 0, 0, 0.5], ["N", "8d", 0.3341, 0.25, 0.125]], "relaxed_in": "r²SCAN", "starting_structure": "a calculated one from the Materials Project"}, "ground_state": {"method": "r²SCAN", "program": "our DFT code", "energy_above_hull_meV_per_atom": 16, "magnetic_order": "none"}, "notes_on_the_results": {"notes": ["The mobility isn't shown to be converged with the carriers' mesh of wavevectors.", "Of the holes, 71% lie in four valleys near k = (0.32, 0, 1) in the cell's reciprocal vectors and 29% in two valleys at the zone-boundary point k = (0.5, 0.5, 0) in the cell's reciprocal vectors (71 meV further from the gap). HSE06 can misplace one valley against another by 0.1 eV, which could change the mobility severalfold. The valleys' places and number are PBEsol's.", "The acoustic phonons (the three lowest branches) cause less than about 3% of the resistance, as found by a run with them alone.", "The permittivities are PBEsol's, with its gap widened by 1.51 eV, as much as HSE06 widens it between PBEsol's edges. 1/ε∞ − 1/ε₀, together with the polar phonons' energy, sets how strongly those of long wavelength scatter. At shorter wavelengths the scattering keeps more of PBEsol's own screening.", "The Seebeck coefficient and the power factor are from a model with these carriers alone, in which the conductivity is a power of the energy, fitted to the Boltzmann equation's solution. The power factor is the highest within the doping that the model covers, at about 5 × 10²⁰ per cm³. The model leaves out scattering by dopants, screening by their carriers, and phonon drag. In our tests on 19 samples of seven crystals, within the doping that it covers, it gave 0.3 to 1.4 times the measured Seebeck coefficients, and typically 0.8 times. It gave 1.2 to 6 times four measured power factors. Whether a crystal with so wide a gap can be doped that far isn't calculated. With a third as many wavevectors the power factor is 12% lower. On that mesh the mobility changes the other way, so the difference comes from the model's fitted exponent or the density-of-states mass.", "With PBEsol's own bands (conductivity mass 4.7 mₑ) and electronic permittivity (6.7), the mobility would be about 0.36 times as high. With a third as many wavevectors for the carriers, the mobility is 35% higher, so the value isn't converged. That is for the mean. The coarser mesh gives 19 in the basal plane and 14 along c, so the mobility isn't converged in any direction. That coarser mesh, or one like it, gave the acoustic phonons' share and the values on PBEsol's own bands, which may be far off, so the share isn't among the values.", "The holes are so heavy that they may be trapped as polarons and hop. Their mobility would then be far lower than this.", "The power factor's model takes all the valleys as one band. Where some lie a little further from the gap, as here, that can leave it too low, by as much as half."]}, "run_times": {"this_property": ["ABINIT, PBEsol search for band valleys with its ground state (8 atoms, bands with spin–orbit coupling): 43 min on 32 vCPUs (AMD EPYC).", "ABINIT, PBEsol DFPT electron–phonon coupling with its ground state and iterative Boltzmann mobilities (8 atoms, 4×4×4 q-mesh, k-meshes up to 12×12×12 near the band edge, bands with spin–orbit coupling): 3.9 h on 60 vCPUs (AMD EPYC)."]}}